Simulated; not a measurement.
{"formula": "SrMnF5", "space_group": "C2/c", "property": "Bader charges", "method": {"name": "r²SCAN+U (U = 1.7 eV on Mn), with Bader's analysis of the density", "program": "our DFT code", "known_error": "In our tests on over 100 crystals, our DFT code's and VASP's mean charges of an element differed by 0.01 e in the median, and by about 0.3 e at most, in perchlorates, where our DFT code's match a calculation with all the electrons."}, "notes": ["Sites are numbered by element in the order of the structure's list, and are given only where an element's atoms differ by 0.05 e or more.", "A Bader charge is not an oxidation state: in a salt it's usually smaller, and in an alloy it also counts how the atoms share the space.", "Our own script averages the atoms' charges, and gives any maximum of the density on a bond between two like atoms of a non-metal or metalloid to those atoms.", "The remaining notes are on the crystal's structure and ground state.", "In our tests on five chlorides and bromides, the gap in r²SCAN with a U was up to 1.5 eV too narrow. We have tested no fluoride, whose gap may be several eV too narrow.", "r²SCAN+U can choose the wrong magnetic order, or give one to a crystal that really has none."], "values": {"mean_charges_e": {"Sr": 1.75, "Mn": 2.06, "F": -0.76}, "charges_of_unlike_sites_e": {"F1": -0.81, "F2": -0.77, "F3": -0.73}, "mean_basin_volumes_Å3": {"Sr": 17.1, "Mn": 7.6, "F": 16.7}}, "structure": {"cell": {"a": 9.361, "b": 6.555, "c": 8.163, "beta": 115.99}, "sites": [["Sr", "4e", 0, 0.4528, 0.25], ["Mn", "4a", 0, 0, 0], ["F", "4e", 0, 0.075, 0.25], ["F", "8f", 0.008, 0.2889, 0.9729], ["F", "8f", 0.2166, 0.0124, 0.6103]], "relaxed_in": "r²SCAN+U (U = 1.7 eV on Mn)", "starting_structure": "a calculated one, made by putting other elements into a structure from the Materials Project or the Crystallography Open Database and relaxing it with the learned potential PET-OMat"}, "ground_state": {"method": "r²SCAN+U", "program": "our DFT code", "energy_above_hull_meV_per_atom": 0, "magnetic_order": "antiferromagnetic"}, "notes_on_the_results": {"notes": ["The basins leave out 4% of the cell, where the density is under 0.001 electrons per bohr³."]}, "run_times": {"this_property": ["Our DFT code, r²SCAN+U single point with Bader charges (14 atoms, 189 k-points, spin-polarised): 36 s on 16 vCPUs (AMD EPYC)."]}}